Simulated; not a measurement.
{"step": "iPr-dad* → CH3CH(CH3)NCHCH* + CH3CH(CH3)N*", "abbreviations": {"iPr-dad": "1,4-diisopropyl-1,4-diazabutadiene, C8H16N2"}, "face": "NiSi₂(111)", "about": "Part of a network of reactions for the thermal atomic layer deposition of NiSi2 on itself. The slab was cut from the crystal at rev-vdW-DF2's lattice (a = 5.437 Å), and is 10.9 Å thick, with its lowest 50% of atoms held and Si outermost. In rev-vdW-DF2 it had the lowest surface energy of 18 endings of 9 low-index faces that aren't polar, each in its smallest cell, at chemical potentials midway between those of the film's equilibria with its two neighbouring solids. In rev-vdW-DF2's tests of this slab with Cl, CO and an adatom, a finer k-mesh than the energies' moved an energy of adsorption by up to 0.02 eV (2.5%), a wider cell (where the site was the same) by 0.009 eV (1.1%), and more held layers by 0.01 eV (1.2%), where the percentages are of those energies' mean size.", "method": "Plane-wave PAW DFT in our DFT code. rev-vdW-DF2 made the structures and vibrations, from starts that learned potentials proposed, and r²SCAN+rVV10, optB88-vdW and RPBE are single points on those structures. optB88-vdW is close kin to rev-vdW-DF2, so their agreement shows little, and RPBE has no dispersion, so it binds large fragments too weakly. A star marks what is adsorbed. Each fragment is alone in its cell on a clean face, where a film that grows is crowded and rough. Energies are electronic, with no zero-point energy unless they say so. The slab is Ni48Si96, with its lowest 72 atoms held, in a cell of 1.54 nm² by 27.5 Å, with a dipole correction. Its k-mesh is 2×2 shifted for structures and 2×2 shifted for energies, which are extrapolated from a Gaussian smearing of 0.2 eV. Each energy had a search for lower electronic states. rev-vdW-DF2's also tested for a magnet, and the other methods have spin only where it found one. Wavenumbers are with the slab held still, so by the reduced mass the stretch of a bond to one of its atoms is too low, by up to about half where that atom is much the lighter. Reactants and products are each at their lowest found, and apart, from runs that aren't among those timed here. Free molecules and solids were relaxed in rev-vdW-DF2 too, in cells and meshes of their own, and each method has one cutoff for them and the slab. Atoms count as bonded within 1.22 times the sum of their covalent radii plus 0.1 Å, and hollows of different stacking aren't told apart.", "search": "The learned potential PET-MAD began 18 scans and 40 guesses with the bonds half made, and refined the lowest, which it also tried at 24 other places. Another learned potential climbed from 32 copies of the lowest tops. DFT tried 3 of the lowest paths, and a lower one may exist. Moves between sites and conformers are taken to be faster than the step. One calculator jumped between all these structures, which is the likely cause of any warning on its trajectory's energy.", "known_errors": ["Against 15 barriers of small molecules on Ru, Rh, Ir and NiAl, derived from measurements (three are those of functionals that match molecular beams, one of them RPBE), the mean absolute error was 0.41 eV (46% of the mean size) in rev-vdW-DF2, 0.50 (55%) in r²SCAN+rVV10, 0.35 (39%) in optB88-vdW and 0.16 (18%) in RPBE. On average rev-vdW-DF2 put the 7 from the gas 0.56 eV (77%) too low, the 5 splittings on the surface 0.29 eV (31%) too low and the 3 recombinations 0.28 eV (22%) too high. In rev-vdW-DF2, 29 differences between them of over 0.2 eV (0.87 on average) were 58% off, and 86% had the right sign. So rev-vdW-DF2 missed our pass mark (0.2 eV and 25%, with differences under 50% off and 85% right in sign). RPBE met it. Trends between faces are barely tested. No measured case had a halogen, a precursor or a large ligand, or was on Mo or a silicide.", "A random 162 steps were searched again on PET-MAD alone, about three times as hard and from another seed. In rev-vdW-DF2 its top was over 0.1 eV lower (about 14% of a typical barrier) in 24, and that much higher in 11. Only 10 of the lower ones were converged saddles that lead to the products, and those were at most 0.5 eV lower.", "As a test of the program alone, VASP made r²SCAN+rVV10 single points on the same structures for 1099 steps of smaller fragments without spin. Its barriers differed from our DFT code's by a mean 0.004 eV (0.6% of their mean size), and by at most 0.03."], "outcome": "The top is a saddle that was converged on DFT's forces, with a negative curvature along its mode. DFT relaxations from its two sides gave the structures before and after it. Those could stop at 0.05 eV/Å, so either may be a shelf and no true minimum.", "top_above_the_reactants_eV": {"rev-vdW-DF2": 1.45, "r²SCAN+rVV10": 1.55, "optB88-vdW": 1.46, "RPBE": 1.61, "range": "0.16 eV, 11% of their mean size (0.10 eV without RPBE)"}, "top_above_the_free_molecule_eV": {"rev-vdW-DF2": -1.23, "r²SCAN+rVV10": -1.44, "optB88-vdW": -1.38, "RPBE": 0.72, "range": "2.16 eV, 181% of their mean size (0.21 eV without RPBE)", "signs": "differ, but only by RPBE's"}, "reaction_energy_eV": {"rev-vdW-DF2": 0.41, "r²SCAN+rVV10": 0.54, "optB88-vdW": 0.35, "RPBE": 0.41, "range": "0.19 eV, 44% of their mean size (0.19 eV without RPBE)", "signs": "agree"}, "rates": {"about": "By transition-state theory, at kT/h over the highest in free energy of the top and the two sides, with no tunnelling, diffusion or count of equivalent paths. Where two fragments meet, a constant is per site, and is to be multiplied by both coverages. The adsorbate's atoms vibrate harmonically on a rigid slab, with imaginary modes and those under 50 cm⁻¹ raised to that, which understates the entropy of what is loosely bound.", "°C": [200, 300, 400], "forward": {"rev-vdW-DF2_zero_point_change_to_the_top_eV": -0.08, "rev-vdW-DF2_prefactor_over_the_top_at_300_°C_per_s": "2.3e+12", "log10_rate_constant_per_s": {"rev-vdW-DF2": [-2.2, 0.4, 2.2], "r²SCAN+rVV10": [-3.3, -0.5, 1.4], "optB88-vdW": [-2.3, 0.3, 2.1], "RPBE": [-4.0, -1.1, 0.9], "range": [1.8, 1.5, 1.3], "range_without_RPBE": [1.1, 0.9, 0.8]}}, "backward": {"rev-vdW-DF2_zero_point_change_to_the_top_eV": -0.02, "rev-vdW-DF2_prefactor_over_the_top_at_300_°C_per_s": "2.9e+12", "log10_rate_constant_per_s": {"rev-vdW-DF2": [1.6, 3.5, 4.8], "r²SCAN+rVV10": [1.9, 3.7, 5.1], "optB88-vdW": [0.8, 2.9, 4.3], "RPBE": [-0.2, 2.0, 3.6], "range": [2.1, 1.7, 1.5], "range_without_RPBE": [1.1, 0.8, 0.8]}}, "from_the_gas": {"about": "Of an ideal gas that is trapped at every collision, and then either leaves or takes this step, on 15 sites a nm².", "collisions_per_site_and_s_at_10_Pa": [6800.0, 6200.0, 5700.0], "log10_chance_per_collision": {"rev-vdW-DF2": [0.0, 0.0, 0.0], "r²SCAN+rVV10": [0.0, 0.0, 0.0], "optB88-vdW": [0.0, 0.0, 0.0], "RPBE": [-14.7, -13.2, -12.2], "range": [14.7, 13.2, 12.2], "range_without_RPBE": [0.0, 0.0, 0.0]}}}, "in_rev-vdW-DF2": {"apart": {"iPr-dad*": "N to 1 Si (×2)", "CH3CH(CH3)N*": "N to 1 Ni and 2 Si", "CH3CH(CH3)NCHCH*": "C to 1 Si; N to 1 Si"}, "along_the_path": {"before": {"eV_against_the_top_on_the_structures_mesh": -1.35, "parting_C14–N16_Å": 1.4, "bonded": "N to 1 Si (×2)"}, "top": {"eV_against_the_top_on_the_structures_mesh": 0.0, "parting_C14–N16_Å": 2.0, "bonded": "N to 1 Si; C to 1 Si; N to 1 Ni and 1 Si"}, "after": {"eV_against_the_top_on_the_structures_mesh": -0.73, "parting_C14–N16_Å": 3.16, "bonded": "N to 1 Si; C to 1 Si; N to 1 Ni and 1 Si"}}, "at_the_top": {"bonds_to_the_slab_Å": {"N11–Si(s)": [1.81], "C14–Si(s)": [1.93], "N16–Si(s)": [1.78], "N16–Ni(s)": [2.18]}, "own_bonds_Å": {"C1–C5": 1.53, "C5–C7": 1.53, "C5–N11": 1.49, "N11–C12": 1.35, "C12–C14": 1.41, "N16–C17": 1.49, "C17–C19": 1.53, "C17–C23": 1.53}, "bader_charge_e": -1.92, "bader_charges_e": {"C1": 0.02, "C5": 0.31, "C7": 0.02, "N11": -1.4, "C12": 0.46, "C14": -0.52, "N16": -1.25, "C17": 0.31, "C19": 0.02, "C23": 0.02}, "work_function_eV": {"clean": 4.74, "with_it": 3.93}, "d_band_centre_of_the_bonded_atoms_when_clean_eV": -2.66, "largest_move_of_a_slab_atom_Å": 0.19, "wavenumbers_cm-1": "432i 41 71 76 84 107 124 155 170 180 214 231 241 242 279 289 309 368 393 406 452 469 497 571 604 633 768 807 833 884 906 919 924 925 949 964 1038 1072 1102 1114 1130 1138 1156 1246 1262 1269 1291 1303 1340 1348 1358 1367 1392 1422 1426 1428 1429 1432 1441 1445 1449 1451 2828 2903 2928 2931 2937 2941 2995 2997 3005 3005 3007 3010 3012 3016 3025 3067", "structure_Å": "C1 0.00 0.00 3.59; H2 -0.64 0.48 4.34; H3 0.48 0.79 2.99; H4 0.79 -0.55 4.12; C5 -0.78 -0.96 2.70; H6 -0.06 -1.46 2.03; C7 -1.51 -2.06 3.47; H8 -2.02 -2.75 2.78; H9 -0.79 -2.64 4.07; H10 -2.26 -1.64 4.16; N11 -1.71 -0.24 1.78; C12 -2.67 0.52 2.35; H13 -2.68 0.49 3.45; C14 -3.59 1.41 1.75; H15 -4.24 1.87 2.50; N16 -2.65 3.11 1.23; C17 -2.63 4.11 2.33; H18 -2.47 5.09 1.85; C19 -1.44 3.85 3.27; H20 -0.49 3.90 2.72; H21 -1.41 4.60 4.07; H22 -1.52 2.85 3.73; C23 -3.93 4.20 3.13; H24 -3.94 5.14 3.70; H25 -4.82 4.19 2.48; H26 -4.02 3.38 3.86; Si(s) -1.42 -0.53 0.02; Si(s) -4.50 1.26 0.05; Ni(s) -3.57 3.32 -0.74; Si(s) -1.32 3.17 0.06"}}, "notes": ["Whatever has over nine atoms other than H is in a wider cell than the rest. Each energy is taken against its own cell's clean slab.", "No barrier was sought between the gas and its adsorbed state."], "run_times": ["a search for a fragment's poses with the learned potential PET-MAD (170 atoms): 2,934 s on 16 vCPUs (Intel Xeon).", "a search for a step's saddles with the learned potential PET-MAD (170 atoms): 2,139 s on 16 vCPUs (AMD EPYC).", "rev-vdW-DF2 search for a saddle and its ends in our DFT code, with the learned potential PET-MAD choosing the steps, 2 runs (170 atoms): 1,312 to 1,485 s each on 16 vCPUs (AMD EPYC, Intel Xeon).", "rev-vdW-DF2 relaxation of a slab in our DFT code (144 atoms): 56 s on 16 vCPUs (AMD EPYC).", "rev-vdW-DF2 single point on a slab in our DFT code, with a search for lower electronic states, 3 runs (144 to 170 atoms): 54 to 678 s each on 16 vCPUs (AMD EPYC, Intel Xeon).", "r²SCAN+rVV10 single point on a slab in our DFT code, with a search for lower electronic states, 2 runs (144 to 170 atoms): 204 to 441 s each on 16 vCPUs (AMD EPYC, Intel Xeon).", "optB88-vdW single point on a slab in our DFT code, with a search for lower electronic states, 2 runs (144 to 170 atoms): 44 to 93 s each on 16 vCPUs (AMD EPYC, Intel Xeon).", "RPBE single point on a slab in our DFT code, with a search for lower electronic states, 2 runs (144 to 170 atoms): 52 to 53 s each on 16 vCPUs (AMD EPYC).", "searches for saddles and their ends with a learned potential, and not DFT (170 atoms): 12 s on one shared H100.", "rev-vdW-DF2 force constants of an adsorbate by finite differences in our DFT code, 5 runs (170 atoms): 911 to 2,393 s each on 16 vCPUs (AMD EPYC, Intel Xeon)."]}